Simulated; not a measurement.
{"formula": "LiMnInI4", "space_group": "P2_1/m", "property": "electric field gradients and quadrupole couplings", "method": {"name": "r²SCAN+U+rVV10 (U = 1.7 eV on Mn)", "program": "dft", "known_error": "In our tests on 74 crystals, none a known magnet or with a U, 83 quadrupole couplings lay typically 10% from the measured ones, but small ones can be far off, and in four salts with nearly degenerate d orbitals Fe's Mössbauer splittings were mostly 1.6 to 3 times too large."}, "notes": ["The gradients are for atoms at rest. Vzz is the tensor's principal value of largest size. A coupling is the size of eQVzz/h, for the isotope's tabulated quadrupole moment Q (Stone, IAEA, INDC(NDS)-0833, 2021). A site's number counts its element's sites in the structure's order.", "Spin–orbit coupling is left out, which can move the gradients at and beside In and I. In our tests it moved some heavy elements' by next to nothing, and Bi's in Bi₂Se₃ by over half.", "The gradients are those of the magnetic state, whose order, uneven filling of the orbitals or slight distortion can give a site a gradient or an asymmetry that the structure's symmetry forbids. Where it makes a site's atoms differ, the largest is given. An NQR line leaves out the hyperfine field of that order, which would split it.", "The remaining notes are on the crystal's structure and ground state.", "In our tests on five chlorides and bromides, the gap in r²SCAN with a U was up to 1.5 eV too narrow.", "With spin–orbit coupling a gap in r²SCAN+U+rVV10 is usually too narrow, so it needn't be nearer the real one than the gap without.", "r²SCAN+U+rVV10 can choose the wrong magnetic order, or give one to a crystal that really has none."], "caution": "The crystal's structure or ground state is in some doubt; see the notes after the results.", "structure": {"cell": {"a": 7.035, "b": 8.157, "c": 9.099, "beta": 102.43}, "sites": [["Li", "2e", 0.2015, 0.25, 0.3442], ["Mn", "2e", 0.7133, 0.25, 0.3324], ["In", "2e", 0.3156, 0.25, 0.9498], ["I", "2e", 0.0072, 0.25, 0.5774], ["I", "2e", 0.8901, 0.25, 0.0919], ["I", "4f", 0.4472, 0.0014, 0.2711]], "relaxed_in": "r²SCAN+U+rVV10 (U = 1.7 eV on Mn)", "starting_structure": "a calculated one from the Alexandria database"}, "values": {"sites": {"Li": {"Vzz_1e21_V_per_m2": -0.058, "asymmetry": 0.02, "isotope": "7Li", "quadrupole_coupling_size_MHz": 0.056, "highest_NQR_line_MHz": 0.028}, "Mn": {"Vzz_1e21_V_per_m2": -2.67, "asymmetry": 0.11, "isotope": "55Mn", "quadrupole_coupling_size_MHz": 21.3, "highest_NQR_line_MHz": 6.39}, "In": {"Vzz_1e21_V_per_m2": -2.91, "asymmetry": 0.28, "isotope": "115In", "quadrupole_coupling_size_MHz": 54.2, "highest_NQR_line_MHz": 8.98}, "I1": {"Vzz_1e21_V_per_m2": 27.3, "asymmetry": 0.6, "Vzz_axis": "towards a neighbouring Mn", "isotope": "127I", "quadrupole_coupling_size_MHz": 453, "highest_NQR_line_MHz": 128}, "I2": {"Vzz_1e21_V_per_m2": 21.1, "asymmetry": 0.65, "Vzz_axis": "towards a neighbouring Mn", "isotope": "127I", "quadrupole_coupling_size_MHz": 351, "highest_NQR_line_MHz": 98.2}, "I3": {"Vzz_1e21_V_per_m2": 12.0, "asymmetry": 0.69, "Vzz_axis": "towards a neighbouring Mn", "isotope": "127I", "quadrupole_coupling_size_MHz": 199, "highest_NQR_line_MHz": 55.5}}}, "ground_state": {"method": "r²SCAN+U+rVV10", "program": "dft", "energy_above_hull_meV_per_atom": 69, "magnetic_order": "antiferromagnetic"}, "notes_on_the_results": {"notes": ["By Löwdin's projections, I1's p orbital along the axis of Vzz holds 1.72 electrons, and the two across it 1.91 each on average; I2's p orbital along the axis of Vzz holds 1.74 electrons, and the two across it 1.88 each on average; I3's p orbital along the axis of Vzz holds 1.79 electrons, and the two across it 1.83 each on average. These counts move charge from anions to cations, so they compare only between sites with like neighbours, and to about 0.03 electron. In our tests an imbalance of under 0.2 electron followed the gradient poorly.", "The remaining notes are on the crystal's structure and ground state.", "The crystal's relaxation moved far from the starting structure."]}, "run_times": {"this_property": ["r²SCAN+U+rVV10 single point with electric field gradients (14 atoms, 72 k-points, spin-polarised): 76 s on 16 vCPUs (Intel Xeon).", "r²SCAN+U+rVV10 single point (14 atoms, 72 k-points, spin-polarised): 90 s on 16 vCPUs (Intel Xeon).", "Together these used 44 vCPU-minutes."]}}